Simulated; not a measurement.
{"material": "an amorphous solid of 54.8% PbO, 18.3% Bi₂O₃, 9.1% Al₂O₃, 17.8% SiO₂ by moles", "nominal_atomic_percent": {"Al": 6.09, "Bi": 12.17, "O": 57.53, "Pb": 18.27, "Si": 5.93}, "how_its_cells_were_made": "The learned potential PET-MAD-S 1.6 cooled 6 melts of about 99 atoms (starting temperature 3800 to 4300 K) at 83 to 94 K/ps, with its pressure corrected to DFT's, to 45% of their starting temperature, and then to 300 K in a few ps. VASP, in r²SCAN+rVV10 without spin, then relaxed each glass's atoms and volume at 0 K. Springs kept the hot anions from pairing. So fast a quench leaves more disorder than a real glass has, and the composition may really crystallise or unmix.", "cells": 6, "density": {"method": "The volume that VASP's r²SCAN+rVV10 gave after the learned potential's quench.", "known_error": "It was 4% from the measured density (root mean square) in 45 oxide glasses and dense films.", "g_per_cm3": 7.22}, "thermal_conductivity": {"method": "Calculated by the harmonic theory of Allen and Feldman, in r²SCAN+rVV10 without spin, by our plane-wave PAW DFT code. That relaxed each cell's atoms again at its volume, to 0.003 eV/Å, and found its force constants by perturbation theory, at 500 eV and Γ. They were interpolated to 4×4×4 wavevectors, with the long-ranged forces of the Born charges. A mode's diffusivity sums its couplings to the others by the heat flux, and we gave that sum's delta function a Gaussian's standard deviation of 0.84 to 0.9 meV, which is four spacings of the lower half of the modes. The modes have Bose–Einstein statistics, and the structure is frozen at every temperature. Anharmonicity, the long free paths of sound waves, any electrons' heat and a film's interfaces are left out.", "known_error": "It usually reads low, and it failed its check on films. For about 55 bulk oxide glasses at room temperature, it gave a median 0.8 of the measured value, and 0.65 to 1.1 for eight in ten. About a quarter of those were measured as diffusivities, which we multiplied by our own heat capacities. For 19 oxide and nitride films the median was 0.8 too, but that range was 0.5 to 1.6, and it predicted the changes between one laboratory's films no better than assuming none. In–Zn and In–Ga–Zn oxides read 0.45 to 0.75, and no oxide of Hf or Zr could be checked. Other temperatures are nearly unchecked, and the cold values can be much lower still, as Si₃N₄'s was at 100 K.", "numerical_tests": "In tests on three to fourteen oxide cells each, other k-points, a higher cutoff or HSE06 moved the value at 300 K by under 2%. Twice the atoms moved Al₂O₃'s by 2%, and SiO₂'s by −1 ± 8%. VASP's force constants, with our own sum, agreed within 3% in two cells.", "cautions": ["Some of these results are doubtful; see the notes after them."], "at_300_k_w_per_m_k": 0.392, "its_standard_error_over_the_cells": 0.01, "by_cell_at_300_k_w_per_m_k": {"1": 0.411, "2": 0.414, "3": 0.354, "4": 0.373, "5": 0.383, "6": 0.415}, "thermal_diffusivity_at_300_k_mm2_per_s": 0.21, "by_temperature_w_per_m_k": {"100 K": 0.234, "150 K": 0.298, "200 K": 0.341, "250 K": 0.371, "300 K": 0.392, "400 K": 0.417, "500 K": 0.43, "600 K": 0.439}, "notes_on_the_results": {"cautions": ["In cells 1, 2 and 6, some interpolated modes away from Γ are imaginary, and are left out."]}}, "minimum_thermal_conductivity": {"method": "Cahill and Pohl's formula, for comparison, with the speeds of sound from Voigt's averages of VASP's r²SCAN+rVV10 elastic constants. For those a learned potential proposed how the ions follow a strain.", "known_error": "For about 75 oxides and nitrides, the value at 300 K was a median 1.0 times the measured one, and 0.7 to 1.6 for eight in ten. Such cells' Young's moduli average about a fifth under the measured ones, so the speeds are probably a tenth low.", "longitudinal_and_transverse_speeds_km_per_s": [2.75, 1.48], "at_300_k_w_per_m_k": 0.46, "at_high_temperature_w_per_m_k": 0.47}, "thermodynamics": {"method": "Our harmonic sums over the same r²SCAN+rVV10 modes of our DFT code, at constant volume.", "known_error": "They weren't checked against measurements. They leave out anharmonicity, expansion, the glass transition and the configurational entropy.", "heat_capacity_j_per_g_k": {"100 K": 0.142, "150 K": 0.185, "200 K": 0.217, "250 K": 0.241, "300 K": 0.259, "400 K": 0.282, "500 K": 0.297, "600 K": 0.305}, "vibrational_entropy_at_300_k_j_per_k_and_mole_of_atoms": 27.1, "zero_point_energy_mev_per_atom": 60.7}, "vibrations": {"method": "Our sums over the same harmonic r²SCAN+rVV10 modes and Allen–Feldman diffusivities of our DFT code, with the cells pooled. A participation ratio is 1 where all atoms share a mode's energy equally.", "known_error": "They weren't checked against measurements. In four cells of various glasses, VASP's wavenumbers agreed within about 5 cm⁻¹ (root mean square). So small a cell describes the lowest band poorly, and overstates a localised mode's participation ratio.", "columns": ["per cent of the modes", "their mean diffusivity in mm²/s", "per cent of the conductivity at 300 K", "their mean participation ratio at Γ", "per cent of the infrared intensity at Γ, by the Born charges of every cell"], "by_wavenumber_per_cm": {"0 to 100": [24.2, 0.252, 37.0, 0.22, 2.1], "100 to 200": [17.6, 0.184, 18.8, 0.31, 10.5], "200 to 300": [12.9, 0.24, 16.8, 0.28, 12.0], "300 to 400": [11.6, 0.208, 11.7, 0.26, 12.5], "400 to 500": [10.6, 0.203, 9.0, 0.25, 16.7], "500 to 600": [7.6, 0.187, 5.1, 0.17, 10.5], "600 to 700": [3.6, 0.043, 0.4, 0.08, 4.5], "700 to 800": [3.0, 0.045, 0.3, 0.05, 7.8], "800 to 900": [4.7, 0.055, 0.4, 0.06, 11.2], "900 to 1000": [3.6, 0.082, 0.4, 0.05, 11.3], "1000 to 1100": [0.4, 0.041, 0.0, 0.02, 0.9]}}, "dielectric_response": {"method": "Perturbation theory in r²SCAN+rVV10 by our DFT code, on a shifted 2×2×2 mesh, with the ions' part from the harmonic modes at Γ. One soft mode can dominate that part in a cell, so these are medians over every cell.", "known_error": "These weren't themselves checked against measurements. In 356 oxide cells both constants were a median 2% above those of a method in VASP, whose static constant erred by about 25% against measured oxides. That one was 1.6 to 1.8 times too high for five of nine films with much La or Zr, and only 0.4 to 0.6 of the four highest measured constants, those of Nb₂O₅, SrTa₂O₆, LaLuO₃ and a bismuth borate.", "electronic_dielectric_constant": 4.41, "static_dielectric_constant": 17.4, "mean_born_charges_e": {"Al": 2.82, "Bi": 3.63, "O": -2.32, "Pb": 2.88, "Si": 3.26}}, "run_times": ["r²SCAN+rVV10 relaxation, perturbation theory with a field and Allen–Feldman sums in our DFT code, 6 runs (99 to 101 atoms): 532 to 950 s each on 16 vCPUs (AMD EPYC)."]}